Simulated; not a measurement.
{"fragment": "TiI4", "formula": "TiI4", "face": "TiN(100)", "about": "Part of a network of reactions for the thermal atomic layer deposition of TiN on itself. The slab was cut from the crystal at rev-vdW-DF2's lattice (a = 4.230 Å), and is 6.4 Å thick, with its lowest 50% of atoms held and N and Ti outermost. In rev-vdW-DF2 it had the lowest surface energy of 6 endings with the film's own formula, of 6 low-index faces that aren't polar, each in its smallest cell. In rev-vdW-DF2's tests of this slab with Cl, CO and an adatom, a finer k-mesh than the energies' moved an energy of adsorption by up to 0.03 eV (1.4%), a wider cell (where the site was the same) by 0.010 eV (0.5%), and more held layers by 0.12 eV (6.2%), where the percentages are of those energies' mean size. Its low work function can bring the program's warning of density in the vacuum, but 7.5 Å more vacuum moved the energies of NH₃, NH₂ and Br by under 0.001 eV (0.1% of their binding). Vibrations are taken on a rigid slab, so by the reduced mass the stretch of a bond to one of its N, other than H's, can be a quarter or more too low.", "method": "Plane-wave PAW DFT. rev-vdW-DF2 made the structures and vibrations, from starts that learned potentials proposed, and r²SCAN+rVV10, optB88-vdW and RPBE are single points on those structures. optB88-vdW is close kin to rev-vdW-DF2, so their agreement shows little, and RPBE has no dispersion, so it binds large fragments too weakly. A star marks what is adsorbed. Each fragment is alone in its cell on a clean face, where a film that grows is crowded and rough. Energies are electronic, with no zero-point energy unless they say so. The slab is Ti48N48, with its lowest 48 atoms held, in a cell of 1.07 nm² by 25 Å, with a dipole correction. Its k-mesh is 2×2 shifted for structures and 3×3 for energies, which are extrapolated from a Gaussian smearing of 0.2 eV. Each energy had a search for lower electronic states. rev-vdW-DF2's also tested for a magnet, and the other methods have spin only where it found one. Free molecules and solids were relaxed in rev-vdW-DF2 too, in cells and meshes of their own, and each method has one cutoff for them and the slab. Atoms count as bonded within 1.22 times the sum of their covalent radii plus 0.1 Å, and hollows of different stacking aren't told apart. Wavenumbers are with the slab held still, so by the reduced mass the stretch of a bond to one of its atoms is too low, by up to about half where that atom is much the lighter.", "search": "The learned potential PET-MAD relaxed 112 starts, which were made by bringing the free molecule down onto the face, so a form that lies behind a barrier isn't among them. It then tried 96 changes to the lowest. Another learned potential relaxed 144 more starts. DFT relaxed 5 of the proposed structures. Its metal stayed off the slab. ", "known_errors": ["Against 9 binding energies of H, O and small molecules on Ru, Rh and Ir, derived from measurements, the mean absolute error was 0.33 eV (29% of the mean size) in rev-vdW-DF2, 0.49 (43%) in r²SCAN+rVV10, 0.33 (29%) in optB88-vdW and 0.29 (25%) in RPBE. In rev-vdW-DF2, all of them were too strong. RPBE's error is mostly that of NH₃ and two alkanes, which it binds too weakly or not at all. In rev-vdW-DF2, 7 differences between them of over 0.2 eV (0.61 on average) were 25% off, and 100% had the right sign. So rev-vdW-DF2 missed our pass mark (0.2 eV and 25%, with differences under 50% off and 85% right in sign). Trends between faces are barely tested. No measured case had a halogen, a precursor or a large ligand, or was on Mo or a compound.", "In all 26 whole reactions that were checked against tabulated enthalpies (of metal halides, carbonyls and RuO₄), all four methods put the way from the gaseous precursor to the film too far uphill, by a mean 1.6 to 1.9 eV a molecule (47% to 57% of the mean size). Their spread doesn't show this error, and how it's shared among the steps is unknown.", "A random 75 early fragments were searched again, about three times as hard and from another seed. In rev-vdW-DF2 that found a state over 0.1 eV lower (3% of a mean formation energy) in 6 of them, by at most 0.8 eV. The larger ones among them had had about 50 to 65 starts on PET-MAD, where later ones have 112."], "adsorption_energy_eV": {"reaction": "TiI4(g) → TiI4*", "rev-vdW-DF2": -1.92, "r²SCAN+rVV10": -2.62, "optB88-vdW": -2.16, "RPBE": -0.71, "range": "1.91 eV, 103% of their mean size (0.70 eV without RPBE)", "signs": "agree"}, "formation_energy_eV": {"reaction": "Ti(solid) + 4 HI(g) → TiI4* + 2 H2(g)", "rev-vdW-DF2": -6.41, "r²SCAN+rVV10": -7.39, "optB88-vdW": -6.91, "RPBE": -5.08, "range": "2.31 eV, 36% of their mean size (0.98 eV without RPBE)", "signs": "agree"}, "desorption": {"about": "Whole, by detailed balance with an ideal gas, assuming that every collision sticks with no barrier, on 15 sites a nm². It may react sooner. The adsorbate's atoms vibrate harmonically on a rigid slab, with imaginary modes and those under 50 cm⁻¹ raised to that, which understates the entropy of what is loosely bound.", "°C": [200, 300, 400], "rev-vdW-DF2_zero_point_change_on_adsorbing_eV": 0.01, "free_energy_of_adsorption_at_10_Pa_eV": {"rev-vdW-DF2": [-0.59, -0.32, -0.06], "r²SCAN+rVV10": [-1.28, -1.02, -0.76], "optB88-vdW": [-0.83, -0.56, -0.3], "RPBE": [0.63, 0.9, 1.16]}, "log10_rate_constant_per_s": {"rev-vdW-DF2": [-2.7, 0.7, 3.0], "r²SCAN+rVV10": [-10.1, -5.4, -2.2], "optB88-vdW": [-5.3, -1.4, 1.2], "RPBE": [10.3, 11.4, 12.1], "range": [20.4, 16.8, 14.3], "range_without_RPBE": [7.4, 6.1, 5.2]}}, "in_rev-vdW-DF2": {"bonded": "I to 1 Ti (×3)", "bonds_to_the_slab_Å": {"I2–Ti(s)": [3.11], "I3–Ti(s)": [3.03], "I4–Ti(s)": [3.03]}, "own_bonds_Å": {"Ti1–I2": 2.65, "Ti1–I3": 2.69, "Ti1–I4": 2.68, "Ti1–I5": 2.58}, "bader_charge_e": -0.74, "bader_charges_e": {"Ti1": 1.42, "I2": -0.55, "I3": -0.56, "I4": -0.56, "I5": -0.48}, "work_function_eV": {"clean": 3.17, "with_it": 4.67}, "d_band_centre_of_the_bonded_atoms_when_clean_eV": 0.79, "moment_of_the_cell_μB": 1.19, "largest_move_of_a_slab_atom_Å": 0.08, "wavenumbers_cm-1": "16 17 22 28 30 35 46 53 69 74 76 123 241 251 293", "poses_and_their_eV_above_it_on_the_structures_mesh": [["I to 1 Ti (×3)", 0.0], ["I to 1 Ti (×3)", 0.05]], "structure_Å": "Ti1 0.00 0.00 3.83; I2 -0.48 2.44 2.90; I3 2.47 -0.54 2.93; I4 -2.08 -1.43 2.93; I5 0.01 -0.05 6.41; Ti(s) -0.30 1.51 -0.07; Ti(s) 2.19 -0.17 -0.07; Ti(s) -1.95 -1.00 -0.07"}, "run_times": ["a search for a fragment's poses with the learned potential PET-MAD (101 atoms): 325 s on 16 vCPUs (AMD EPYC).", "relaxations with a learned potential, and not DFT (101 atoms): 18 s on one shared H100.", "rev-vdW-DF2 relaxation of a slab, 7 runs (96 to 101 atoms): 72 to 494 s each on 16 vCPUs (AMD EPYC, Intel Xeon).", "rev-vdW-DF2 single point on a slab, with a search for lower electronic states, 2 runs (96 atoms): 53 to 339 s each on 16 vCPUs (AMD EPYC, Intel Xeon).", "r²SCAN+rVV10 single point on a slab, with a search for lower electronic states (96 atoms): 141 s on 16 vCPUs (AMD EPYC).", "optB88-vdW single point on a slab, with a search for lower electronic states (96 atoms): 53 s on 16 vCPUs (AMD EPYC).", "RPBE single point on a slab, with a search for lower electronic states (96 atoms): 125 s on 16 vCPUs (Intel Xeon).", "rev-vdW-DF2 single point on a slab, with a search for lower electronic states (101 atoms): 429 s on 32 vCPUs (Intel Xeon).", "rev-vdW-DF2 force constants of an adsorbate by finite differences in the DFT code (101 atoms): 660 s on 16 vCPUs (AMD EPYC).", "r²SCAN+rVV10 single point on a slab, with a search for lower electronic states (101 atoms): 836 s on 32 vCPUs (Intel Xeon).", "optB88-vdW single point on a slab, with a search for lower electronic states (101 atoms): 237 s on 32 vCPUs (AMD EPYC).", "RPBE single point on a slab, with a search for lower electronic states (101 atoms): 375 s on 32 vCPUs (Intel Xeon)."]}